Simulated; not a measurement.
{"material": "FeAl₆", "family": "compounds of solder joints and wire bonds", "design": {"compound": "FeAl6", "pad": "Fe", "solder": "Al"}, "formula": "FeAl6", "started_from": "a structure of the plain compound from a list of calculated crystals, which a learned potential may have relaxed", "space_group_of_that_start": "Cmcm", "method": "r²SCAN, at 0 K, with the cell and atoms relaxed and without spin–orbit coupling", "check_against_measurements": {"summary": "For plain compounds the change of volume passed its check against diffraction, where differences between two missed by 1.6 percentage points (root mean square, 106 crystals), or 2.1 for those of Fe and Co (19). Differences in the heat missed calorimetry's by 11 kJ for each mole of atoms on 44 crystals, and by 9 on 8 of Fe and Co. Young's modulus was compared with measurements on 15, one of them calculated in another structure, while Fe₃Al, tried later, gave no value. The energy above rivals is unchecked.", "properties": {"change of volume": {"bar": "met", "least_change_taken_as_resolved": "2.2 percentage points"}, "heat of reaction": {"bar": "missed, with an error in a change of 11 kJ for each mole of atoms, against a bar of 8 and 27 for predicting no change", "least_change_taken_as_resolved": "11.1 kJ/mol of atoms"}, "Young's modulus": {"bar": "missed, with an error in a ratio of a factor of 1.33, against a bar of 1.22 and 1.58 for predicting no change", "least_change_taken_as_resolved": "34%"}}}, "warnings": "The compound is in the lowest of the ordered structures that were tried, which isn't always the one that is known, and it may form only when hot or under pressure. Most measured compounds of Cu, Ni, Fe and Co give out more heat than is calculated, so a positive heat needn't mean that one doesn't form. The rivals are the elements and a list of binary compounds, calculated in the same way, with no solid solutions or ternary compounds. Phonons aren't tested.", "volume_change_on_forming_from_the_solid_elements_percent": -4.32, "heat_of_formation_kJ_per_mole_of_atoms": -12.44, "energy_above_its_rivals_kJ_per_mole_of_atoms": -1.25, "rivals_lowest_mixture_by_shares_of_the_atoms": {"Al": 0.393, "Fe4Al13": 0.607}, "largest_move_of_an_atom_on_relaxing_angstrom": 0.03, "largest_strain_of_the_cells_shape_percent": 0.3, "passes_the_test_of_stability": true, "test_of_stability": "On relaxing, no atom moves by over 0.6 Å and the cell's shape strains by at most 12%. The crystal also lies at most 5 kJ for each mole of atoms above its rivals, or, if the compound without additives already lies above its own rivals, at most 5 kJ more than that.", "volume_cubic_angstrom_per_atom": 14.658, "density_g_per_cm3": 3.524, "structure_before_relaxing": {"cell_angstrom": [[3.7284, -3.2243, 0.0], [3.7284, 3.2243, 0.0], [0.0, 0.0, 8.7717]], "symbols": ["Al", "Al", "Al", "Al", "Al", "Al", "Al", "Al", "Al", "Al", "Al", "Al", "Fe", "Fe"], "fractional_positions": [[0.67517, 0.67517, 0.5], [0.85717, 0.14283, 0.09984], [0.67517, 0.67517, 0.0], [0.14283, 0.85717, 0.90016], [0.60646, 0.03133, 0.75], [0.32483, 0.32483, 0.0], [0.85717, 0.14283, 0.40016], [0.39354, 0.96867, 0.25], [0.03133, 0.60646, 0.25], [0.96867, 0.39354, 0.75], [0.14283, 0.85717, 0.59984], [0.32483, 0.32483, 0.5], [0.54395, 0.45605, 0.25], [0.45605, 0.54395, 0.75]]}, "structure_after_relaxing": {"cell_angstrom": [[3.6895, -3.204, 0.0], [3.6895, 3.204, 0.0], [0.0, 0.0, 8.6802]], "symbols": ["Al", "Al", "Al", "Al", "Al", "Al", "Al", "Al", "Al", "Al", "Al", "Al", "Fe", "Fe"], "fractional_positions": [[0.67668, 0.67668, 0.5], [0.85244, 0.14756, 0.09826], [0.67668, 0.67668, 0.0], [0.14756, 0.85244, 0.90174], [0.60913, 0.02703, 0.75], [0.32332, 0.32332, 0.0], [0.85244, 0.14756, 0.40174], [0.39087, 0.97297, 0.25], [0.02703, 0.60913, 0.25], [0.97297, 0.39087, 0.75], [0.14756, 0.85244, 0.59826], [0.32332, 0.32332, 0.5], [0.53874, 0.46126, 0.25], [0.46126, 0.53874, 0.75]]}, "hill_moduli_GPa": {"young": 168.6, "bulk": 118.3, "shear": 66.8}, "elastic_constants_in_the_relaxed_structures_axes_GPa": [[262.7, 48.9, 67.7, 0.0, 0.0, -0.0], [48.9, 211.0, 91.7, 0.0, 0.0, -0.0], [67.7, 91.7, 177.6, 0.0, 0.0, -0.0], [0.0, 0.0, 0.0, 75.8, 0.0, -0.0], [0.0, 0.0, 0.0, 0.0, 46.6, -0.0], [-0.0, -0.0, -0.0, -0.0, -0.0, 77.7]], "elasticity": "Voigt order xx, yy, zz, yz, xz, xy, with engineering shears, from stresses under strains of about 1% with the atoms relaxed. The moduli are Hill's means for random grains.", "run_times": ["r²SCAN relaxation of the cell, 2 runs (14 atoms): 31 to 47 s each on 16 vCPUs (AMD EPYC).", "r²SCAN relaxation in a strained cell, 9 runs (14 atoms): 42 to 132 s each on 16 vCPUs (AMD EPYC, Intel Xeon).", "r²SCAN bands in the DFT code (14 atoms): 8 s on 16 vCPUs (AMD EPYC)."]}